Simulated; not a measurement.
{"property": "capture of carriers at a defect's level", "host": "α-quartz SiO₂", "formula": "SiO2", "space_group": "P3_221", "defect": "Zn on a site of Si", "symbol": "Zn_Si", "level": "(-1/-2)", "series": ["Capture at the levels of Zn_Si in α-quartz SiO₂", "Capture at the (-1/-2) level of Zn_Si in α-quartz SiO₂, alone and with a neighbouring defect", "Capture at the (-1/-2) level of defects on a site of Si in α-quartz SiO₂", "Capture at the (-1/-2) level of Zn on a cation's site, in several hosts"], "method": "Every value is calculated by DFT, and not measured, in our plane-wave PAW DFT code. Each is under its method's name: the screened hybrid HSE06; DD-r²SCAN, which is r²SCAN with a share of 1/ε∞ = 0.417 of unscreened exact exchange; the middle-range hybrid HISS; or plain r²SCAN, whose gap is too narrow. The cell has 144 sites, on r²SCAN's lattice, with one mean-value k-point and smooth cutoffs centred on 510 eV (HSE06 and HISS) and 540 eV (DD-r²SCAN and r²SCAN). Each charge's start came from a search of many sites, shapes and spins in r²SCAN and HSE06. HSE06 relaxed those starts. To find two states that a downhill path joins, one charge's structure is then given the other charge and relaxed. Each method relaxed both states at those spins, and followed each along the line through the minima, with closed shells kept unpolarised. Lower electronic states were searched for at both minima's structures, and not at the other points. The points take a looser SCF tolerance than the default, which moved a test's energy by under 0.2 meV. Where the carrier leaves its orbital on the defect, the difference of the two curves is extended as a straight line. Levels have Kumagai and Oba's correction (Phys. Rev. B 89, 195205), and count from that method's own band edges. The ions beyond the cell are added, as a second vibration that a point charge displaces, to the relaxation energies, Huang–Rhys factors, light, barriers and cross-sections. Cross-sections follow Alkauskas, Yan and Van de Walle (Phys. Rev. B 90, 075202), on each method's anharmonic curves. All take HSE06's electron–phonon coupling with the bands within 26 meV of the edge, uncorrected for the cell's charge, and a point charge's Sommerfeld factor at HSE06's harmonic mean mass. That analysis is by our own code. There is no spin–orbit coupling, dispersion term, vibrational entropy or narrowing of the gap by vibrations.", "lab_check": {"result": "This kind missed most of the marks that were set before it was compared with measurements. Only its levels passed. The figures are HSE06's, mostly for Si, Ge and GaN, and no gate oxide or silicon nitride was checked.", "levels": "Passed in HSE06 and DD-r²SCAN, and missed in the other two. 55 of 57 were found, and missed by 0.13 eV on average (10% of the gap), and by up to 0.67. DD-r²SCAN's missed by 0.13, HISS's by 0.18 and r²SCAN's by 0.28. Differences within a host missed by 0.14 eV, which is 90% of their mean size, though those over 0.2 eV had the right sign in 93% of pairs. The only three in oxides (Ga₂O₃ and ZnO) were all about 0.4 eV too shallow (34 to 71% of their depth). HSE06's gaps of GaN and AlN are 8% too narrow, and the other hybrids' 5 to 16% too wide. Oxides' gaps may be further off.", "relaxation_energies": "Missed. 20 were too large by 0.17 eV on average (53% of the measured mean), as an offset and not a factor, and the other hybrids' were larger still. In GaN about 0.07 eV of that comes from how the measured ones are defined. Changes within a host were good to 28%, and those over 0.1 eV had the right sign in 96% of pairs. Ten phonon energies were 37% too low, largely as they leave out the ions beyond the cell.", "light": "Missed. All 16 energies were too low, by 0.45 eV on average (17%; DD-r²SCAN's missed by 12% and HISS's by 11%) and by up to 1.3 in ZnO, though changes over 0.2 eV within a host all had the right sign. Ten widths in GaN were within 11% on average, but their order was unreliable.", "cross_sections": "Missed badly. 30 of 44 got a value. The 16 that release under three times their relaxation energy were off by a median factor of 10, and by up to 10⁵. The other 14 were off by a median factor of about 6,000, and by up to 10¹⁰ or more, nearly all too low, as were all 7 at attractive centres.", "barriers": "Missed. The cross-sections' own had a value for only 11, which missed by 0.02 eV on average, or as much as their size. Of the 16 classical barriers on the curves, 8 were under 0.1 eV, and the rest were 0.12 to 2.3 eV. So a high barrier or a small cross-section here doesn't show that the real capture is slow."}, "known_error": "A random sample, of 69 levels of 25 defects, was repeated in HSE06 in a cell about twice as large, at one k-point. In gaps over 2 eV the levels moved by 0.3% of the gap on average, the relaxation energies by 1.5% of their mean and the barriers by 5% of theirs. In narrower gaps those were 1.3%, 7% and 27%, the last mostly in a few cases. Cross-sections typically moved under twofold, but at worst by over 10⁵ (in Ge). By the later, fuller set of those repeats, about one in nine distances between the minima, and one in seven Huang–Rhys factors, moved by 10% or more. Searching 26 crossings in all coordinates changed their barriers by about 20% of their mean, and lowered 5 by over 0.1 eV. In a small cell, VASP's HSE06 repeated 172 sums of the two relaxation energies to 0.3% of their mean in the wider gaps, and to 0.5% in the narrower. In one more it ended in another electronic state, and was 55% higher. A barrier that rests on an extended curve is rough. Searching 47 defects again, with three times the random moves, found a state that was over 0.1 eV lower at 5 of their 154 stable charges (3%), all in oxides.", "definitions": "Q is the mass-weighted distance along the straight line from the higher charge's minimum (x = 0) to the lower's (x = 1). A charge's relaxation energy is its energy at the other's structure above its own minimum. Its phonon energy is from the cell's curvature along Q about that minimum, and its Huang–Rhys factor counts the phonons in its relaxation. A barrier on the curves is the least classical energy at which the two states meet, with the carrier at its band's edge. Tunnelling or a crossing off the line can make a real activation energy far lower, and a repulsive centre's field adds to it. Marcus's is (released − λ)²/4λ, for the mean relaxation energy λ, where the two are within twofold. A capture is inverted if it releases more than the final charge's relaxation energy. Light's energies are vertical ones, between the level and that band's edge. They're given where they lie in the gap and both charges keep the carrier on the defect, and don't show that it glows. A width is at half height, for a Gaussian. It takes one vibration along the line for all those in the cell, and so is narrower than they would give wherever soft and stiff ones both take part. A cross-section is for direct capture by many phonons alone, into one final structure, and is the coefficient over √(3kT/m), with the density-of-states mass. It leaves out capture through excited or hydrogen-like states, other vibrations, Auger capture and light, so a real one can be far larger. The carrier is taken to be in its band, though many oxides trap holes by themselves. A host's atom between the sites, with an empty site beside it, has sometimes just swung aside by about 1 Å, with its bonds whole. A small v is a vacancy.", "notes_with_values_in_HSE06_unless_they_name_another_method": ["Some of these results are doubtful; see the notes after them."], "band_gap_eV": {"HSE06": 7.82, "DD-r²SCAN": 10.58, "HISS": 8.97, "r²SCAN": 6.61}, "level_above_valence_band_eV": {"HSE06": 3.22, "DD-r²SCAN": 5.02, "HISS": 3.85, "r²SCAN": 2.82}, "distance_between_the_minima_u½Å": {"HSE06": 2.45, "DD-r²SCAN": 3.32, "HISS": 3.31, "r²SCAN": 2.43}, "longest_move_of_an_atom_Å": {"HSE06": 0.23, "DD-r²SCAN": 0.3, "HISS": 0.3, "r²SCAN": 0.23}, "part_of_each_relaxation_energy_from_ions_beyond_the_cell_eV": 0.33, "states": [{"charge": -1, "net_spin_μB": 1, "structure_in_HSE06": "One Zn lies on a 4-fold site of Si, with 4 O at 1.84 to 1.86 Å.", "relaxation_energy_eV": {"HSE06": 0.82, "DD-r²SCAN": 1.46, "HISS": 1.17, "r²SCAN": 0.79}, "phonon_energy_meV": {"HSE06": 26, "DD-r²SCAN": 29, "HISS": 28, "r²SCAN": 26}, "Huang_Rhys_factor": {"HSE06": 21.0, "DD-r²SCAN": 42.0, "HISS": 32.0, "r²SCAN": 20.0}}, {"charge": -2, "net_spin_μB": 0, "structure_in_HSE06": "One Zn lies on a 4-fold site of Si, with 4 O at 1.90 to 1.92 Å.", "relaxation_energy_eV": {"HSE06": 0.86, "DD-r²SCAN": 1.76, "HISS": 1.73, "r²SCAN": 0.83}, "phonon_energy_meV": {"HSE06": 27, "DD-r²SCAN": 37, "HISS": 37, "r²SCAN": 27}, "Huang_Rhys_factor": {"HSE06": 22.0, "DD-r²SCAN": 41.0, "HISS": 41.0, "r²SCAN": 21.0}}], "electron_capture": {"reaction": "Zn_Si(-1) + e⁻ → Zn_Si(-2)", "centre": "repulsive", "energy_released_eV": {"HSE06": 4.6, "DD-r²SCAN": 5.56, "HISS": 5.12, "r²SCAN": 3.79}, "barrier_on_the_curves_eV": {"HSE06": "over 2.5", "r²SCAN": "over 2.5"}, "Marcus's_barrier_eV": {"HSE06": "over 2.5", "DD-r²SCAN": 2.42, "HISS": 2.32, "r²SCAN": "over 2.5"}, "emitted_light_eV": {"HSE06": 3.74, "DD-r²SCAN": 3.8, "HISS": 3.39, "r²SCAN": 2.96}, "its_width_at_0_K_eV": {"HSE06": 0.56, "DD-r²SCAN": 0.69, "HISS": 0.68, "r²SCAN": 0.55}, "absorbed_light_that_frees_the_carrier_eV": {"HSE06": 5.42, "DD-r²SCAN": 7.02, "HISS": 6.29, "r²SCAN": 4.57}, "doubts_on_the_cross_section": "In HSE06 the capture releases over three times its relaxation energy, where one vibration gives far too little, and other routes usually take over. A point charge overstates the repulsion of so heavy or weakly screened a carrier.", "direct_multiphonon_cross_section_at_300_K_cm²": {"HSE06": "under 1e-24", "r²SCAN": "under 1e-24"}, "in_HSE06": {"coupling_eV_per_u½Å": 0.018, "coupling_taken_at": "Zn_Si(-2)", "Sommerfeld_factor_at_300_K": 3.5e-05}}, "hole_capture": {"reaction": "Zn_Si(-2) + h⁺ → Zn_Si(-1)", "centre": "attractive", "energy_released_eV": {"HSE06": 3.22, "DD-r²SCAN": 5.02, "HISS": 3.85, "r²SCAN": 2.82}, "barrier_rests_on_an_extended_curve_in": "HSE06, DD-r²SCAN, HISS and r²SCAN", "barrier_on_the_curves_eV": {"DD-r²SCAN": "over 2.5"}, "Marcus's_barrier_eV": {"HSE06": 1.69, "DD-r²SCAN": 1.8, "HISS": 0.99, "r²SCAN": 1.25}, "emitted_light_eV": {"HSE06": 2.4, "DD-r²SCAN": 3.56, "HISS": 2.68, "r²SCAN": 2.03}, "its_width_at_0_K_eV": {"HSE06": 0.54, "r²SCAN": 0.54}, "absorbed_light_that_frees_the_carrier_eV": {"HSE06": 4.08, "DD-r²SCAN": 6.78, "HISS": 5.58, "r²SCAN": 3.65}, "doubts_on_the_cross_section": "In HSE06 the capture releases over three times its relaxation energy, where one vibration gives far too little, and other routes usually take over. An attractive centre often captures much faster through its hydrogen-like states.", "direct_multiphonon_cross_section_at_300_K_cm²": {"HSE06": 1.7e-23, "r²SCAN": 3.3e-21}, "in_HSE06": {"coupling_eV_per_u½Å": 0.0093, "coupling_taken_at": "Zn_Si(-1)", "Sommerfeld_factor_at_300_K": 130.0, "coefficient_at_300_K_cm³_per_s": 9.8e-17, "cross_section_cm²": {"150 K": 7.8e-24, "450 K": 7.1e-23}, "its_activation_energy_near_300_K_eV": 0.06}}, "agreement_between_methods": {"the_level_lies": {"in the gap's lower half": "HSE06, DD-r²SCAN, HISS and r²SCAN"}, "the_lower_barrier_on_the_curves_is": {"the hole's": "HSE06, HISS and r²SCAN", "the electron's": "DD-r²SCAN"}, "the_electron's_capture_is": {"inverted": "HSE06, DD-r²SCAN, HISS and r²SCAN"}, "the_hole's_capture_is": {"inverted": "HSE06, DD-r²SCAN, HISS and r²SCAN"}, "range_of_λ_among_the_hybrids_as_percent_of_its_mean": 59}, "atoms_in_HSE06": {"orbital_that_takes_the_carrier": "By Löwdin's projections at x = 0.5 and one k-point, which can make like atoms differ, it has 20% on O3 (mostly p), 19% on O4 (mostly p), 19% on O2 (mostly p), 18% on O1 (mostly p) and 13% on Zn1 (mostly d), and 0% on the half of the atoms that is furthest from the defect.", "bonds_and_near_distances_that_change_most_Å_from_-1_to_-2": ["O2–Zn1 1.845 → 1.904", "O1–Zn1 1.843 → 1.902", "O3–Zn1 1.862 → 1.914", "O4–Zn1 1.864 → 1.916", "Si2–O3 1.583 → 1.548", "Si1–O4 1.582 → 1.549"], "columns": "atom | place at x = 0, in Å from the defect's middle | move to x = 1, in Å | moments at x = 0 and 1, in μB | Bader charges likewise", "nearest_atoms": ["Zn1 | 0.00 0.00 0.00 | 0.03 0.06 0.00 | 0.17 0.00 | 1.51 1.40", "O1 | -0.82 1.56 -0.53 | 0.15 0.17 -0.02 | 0.18 0.00 | -1.42 -1.57", "O2 | 1.77 0.11 0.52 | 0.07 0.22 0.02 | 0.19 0.00 | -1.41 -1.57", "O4 | -0.97 -0.61 1.47 | 0.00 -0.07 -0.02 | 0.18 0.00 | -1.42 -1.57", "Si1 | -2.47 -0.31 1.88 | 0.04 -0.06 -0.01 | 0.01 0.00 | 3.33 3.32", "Si2 | 0.98 -2.31 -1.86 | -0.06 0.00 0.02 | 0.01 0.00 | 3.33 3.32", "O5 | -0.63 2.57 -3.00 | -0.07 0.02 -0.09 | 0.00 0.00 | -1.68 -1.68"]}, "curves_in_HSE06": {"columns": "x | Q in u½Å | the cell's energy in eV above its own minimum, of Zn_Si(-1) | of Zn_Si(-2). Brackets mark a point that the curve leaves out, as one charge's electrons are changing their state there or before it, and a dash one that wasn't obtained.", "points": ["-2.26 | -5.55 | 2.601 | 5.487", "-1.67 | -4.09 | 1.403 | 3.698", "-1.10 | -2.69 | 0.603 | 2.306", "-0.54 | -1.31 | 0.142 | 1.244", "0.00 | 0.00 | 0.000 | 0.532", "0.25 | 0.61 | 0.031 | 0.300", "0.50 | 1.23 | 0.122 | 0.134", "0.75 | 1.84 | 0.273 | 0.034", "1.00 | 2.45 | 0.484 | 0.000", "1.51 | 3.71 | (1.061) | 0.143", "2.05 | 5.02 | – | 0.606", "2.58 | 6.33 | – | 1.408", "3.13 | 7.69 | – | 2.610"]}, "host_crystal": {"primitive_cell_Å": ["4.9192 0.0000 0.0000", "-2.4596 4.2602 0.0000", "0.0000 0.0000 5.4160"], "supercell_matrix": [[-2, 1, 0], [-2, -3, 0], [2, 1, 2]], "nearest_image_Å": 13, "means_over_directions_in_r²SCAN": {"optical_permittivity": 2.4, "static_permittivity": 4.5, "mean_longitudinal_optical_phonon_meV": 124}, "masses_of_one_band_and_valley_in_HSE06": {"electron": {"density_of_states": 0.49, "harmonic_mean": 0.49}, "hole": {"density_of_states": 4.2, "harmonic_mean": 3.0}}}, "notes_on_the_results": {"notes_with_values_in_HSE06_unless_they_name_another_method": ["In DD-r²SCAN and HISS an atom ended over 0.25 Å from its start, so the values are for another structure than HSE06's.", "In DD-r²SCAN and HISS the carrier changes its orbital on the defect between the minima. The curves keep to one orbital, so barriers beyond that change are less sure.", "A level that involves a strongly relaxed state can depend on the cell. "]}, "run_times": ["HSE06 relaxation and search for lower electronic states in our DFT code, 3 runs (144 atoms): 16 to 29 s each on one H200.", "HSE06 in our DFT code: both charges' relaxations, the points of both curves, and the searches for lower electronic states (144 atoms): 143 s on one H200.", "HSE06 relaxation of the perfect supercell, and band edges in the primitive cell, in our DFT code (144 atoms): 15 s on one H200.", "HSE06 electron–phonon couplings with the band edges in our DFT code (144 atoms): 106 s on one H200.", "DD-r²SCAN in our DFT code: both charges' relaxations, the points of both curves, and the searches for lower electronic states (144 atoms): 272 s on one H100.", "DD-r²SCAN relaxation of the perfect supercell, and band edges in the primitive cell, in our DFT code (144 atoms): 14 s on one H200.", "HISS in our DFT code: both charges' relaxations, the points of both curves, and the searches for lower electronic states (144 atoms): 243 s on one H200.", "HISS relaxation of the perfect supercell, and band edges in the primitive cell, in our DFT code (144 atoms): 24 s on one H200.", "r²SCAN in our DFT code: both charges' relaxations, the points of both curves, and the searches for lower electronic states (144 atoms): 467 s on 32 vCPUs (AMD EPYC).", "r²SCAN relaxation of the perfect supercell, and band edges in the primitive cell, in our DFT code (144 atoms): 10 s on 32 vCPUs (AMD EPYC)."]}